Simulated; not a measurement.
{"formula": "Zr2MnCoIr2Al2", "space_group": "P-4m2", "property": "plasma frequency and Fermi velocity", "method": {"name": "r²SCAN", "program": "The DFT code and BoltzTraP2 26.3.1", "known_error": "In our tests on 28 metals, its plasma frequencies missed the measured ones by 13% in the median and were mostly too high, most of all in the magnets Fe and FeSn, at 1.7 and 2.6 times the measured."}, "notes": ["BoltzTraP2 interpolated the bands from 168 irreducible k-points. The sums over the Fermi surface are at 300 K, without spin–orbit coupling. The plasma frequency is Drude's, unscreened. All electrons are taken to have one mean free path λ, which isn't calculated. Correlations that make electrons heavier are left out.", "These are the figures of the magnetic order that is given, and can change much with that order.", "The remaining notes are on the crystal's structure and ground state.", "r²SCAN puts the magnetic metals Cr, Fe and Co too low in energy beside many of their compounds, so one that has been made can seem unstable, most of all where that element is among its competing phases.", "r²SCAN can give a metal moments that are too large, or that the real one lacks, and can choose the wrong order."], "structure": {"cell": {"a": 4.431, "c": 6.362}, "sites": [["Zr", "2g", 0, 0.5, 0.256], ["Mn", "1a", 0, 0, 0], ["Co", "1c", 0.5, 0.5, 0.5], ["Ir", "1b", 0.5, 0.5, 0], ["Ir", "1d", 0, 0, 0.5], ["Al", "2g", 0, 0.5, 0.7403]], "relaxed_in": "r²SCAN", "starting_structure": "a calculated one from the Open Quantum Materials Database"}, "values": {"plasma_frequency_eV": 2.43, "rms_fermi_velocity_1e5_m_per_s": 3.72, "resistivity_times_mean_free_path_1e-16_ohm_m2": 35.1, "lowest_plasma_frequency_eV": 2.39, "highest_plasma_frequency_eV": 2.44, "resistivity_times_mean_free_path_along_best_axis_1e-16_ohm_m2": 35.1, "resistivity_times_mean_free_path_along_worst_axis_1e-16_ohm_m2": 35.1, "spin_polarisation_of_current_percent": 77}, "ground_state": {"method": "r²SCAN", "program": "dft", "energy_above_hull_meV_per_atom": 57, "magnetic_order": "ferrimagnetic"}, "notes_on_the_results": {"notes": ["The plasma frequency is 2.44 eV in the ab plane and 2.39 along c, with a root mean square of 2.43.", "The mean plasma frequency is 2.28 eV for the majority spin and 0.83 eV for the minority spin, which add in squares. In these sums the two spins have 0.15 and 0.11 states per eV and atom, with root-mean-square velocities of 4.58 and 1.98 × 10⁵ m/s. With one relaxation time, the current's spin polarisation is 77%, in favour of the majority spin."]}, "run_times": {"this_property": ["r²SCAN single point with band energies, 3 runs (8 atoms, 720 k-points, spin-polarised): from 12 s (bands at 72 k-points) to 38 s (bands at 320 k-points) on 16 vCPUs (AMD EPYC), summing to 74 s.", "BoltzTraP2, band interpolation and Boltzmann transport, 2 runs (8 atoms): 4 s (7 bands, 168 irreducible k-points) and 5 s (6 bands, 72 irreducible k-points) on 4 vCPUs (AMD EPYC).", "Together these used 20 vCPU-minutes."]}}